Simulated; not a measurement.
{"title": "Electromigration: the electrons' wind on Al as it jumps into a vacancy of ZrAl", "method": "Plane-wave PAW DFT, at 570 eV with a Fermi–Dirac smearing of 0.1 eV and no spin–orbit coupling, in a cell of 96 sites at the cold lattice. r²SCAN relaxed this named jump's ends, from shaken starts, and its path, by a nudged elastic band of five images that also tried three routes to the side, and searched its start and top for lower electronic states. Other routes through the crystal weren't searched here. On a spline through that band, and with no further relaxation, 13 images (half of them by symmetry) gave self-consistent Hamiltonians on 4×4×4 k-points, which the program projected on s, p and d orbitals on 2×2×2. The highest energy is that of a parabola through the top three. The wind is from our own script, and not from that program. It sets each Hamiltonian into the infinite crystal, solves for the scattered waves at the Fermi level (broadened by 0.06 eV) to all orders, fills them as a current would with one relaxation time for all, in both spins, and sums their work on the atom and its yielding neighbours. Between images it interpolates the Hamiltonians by a cubic, and takes more points of that wherever the force peaks. PBEsol and RPBE take the same path, scaled to each one's own volume of the crystal, and start from the same spin state. This is a jump in the bulk, whereas atoms in a thin line mostly move along its boundaries and faces.", "our tests": "From cells of 64 sites to ones of 108 or 125, r²SCAN's K changed by 1 to 11% for the own atoms of Al, Cu and Mo, by 9 µΩ·cm (over half of a value near zero) for Rh's, and by 40% for Ni in NiAl. From about 100 sites to twice as many, it changed by 7% for that jump and by 4% for one of Al in CuAl2. Twice as many images changed it by 2% or less for Mn in Cu and Nb in Al3Nb, by 3 and 12 µΩ·cm (17% and nearly all, of values near zero) for Ir in IrAl and Rh in RhSi, and by 6 to 48% for Co in Cu, Rh, Ir, W and Co2Si, whose electronic state seems to switch on the way. A band of 11 images changed it by at most 5% in five crooked jumps, and twice the broadening raised Mo's by 11%. On unrelaxed jumps in PBEsol, a rough second route through the program's own linear response gave the force at the top within about 15% in Cu and Al and 35% in Mo. The single relaxation time is untested, and matters most where electrons and holes nearly cancel.", "lab check": "This method missed its lab check. Against 14 firmly measured effective charges times resistivities, nearly all in noble or simple metals, the main method had the wrong sign in 1 (sodium, whose cold cell distorted), and erred by a factor of 1.7 on average, with a wrong sign counted as tenfold. Against 14 less certain ones it had the wrong sign in 4, and the factor was 3.3. In transition metals its sign was wrong in 3 of 4. Most measurements include the direct force, and laboratories differ severalfold. We found none for Ru, Mo, Rh, Ir, W or a compound.", "host": {"formula": "ZrAl", "structure": "CrB type", "space group": "Cmcm (63)", "a, b and c in r²SCAN, Å": [3.37, 10.904, 4.275]}, "jump": {"sites": "from the Al site to another", "length, Å": 3.37, "in units of a, b and c": [1.0, 0.0, 0.0], "its path, in r²SCAN": "With its copies this jump leads only along chains."}, "result": {"about": "K is the current's work over the whole jump, divided by the jump's length, the charge e and the current density. It's negative where the atom is pushed along the electrons' flow, towards the anode, and K over the metal's resistivity is the wind's part of this jump's effective charge Z*. The field's direct force isn't in it. An element's measured Z* combines all the jumps that carry it through the crystal, and a solute's also has the flow of vacancies around it.", "the wind's coefficient K, in µΩ·cm, for a current along the jump": {"r²SCAN": 71, "PBEsol": 8, "RPBE": 57}, "K with the Fermi level 0.05 eV lower and higher, in r²SCAN": [72, 73], "direction": "The direction is uncertain, as a value lies within 20 µΩ·cm of zero or changes sign with the Fermi level. K's real sign may be the opposite, since this method often had the wrong sign against the few, uncertain measurements in transition metals. This record's doubts may reach the sign too.", "the size of its mean force at 10 MA/cm², in r²SCAN, eV/µm": 0.071, "the highest energy over the start, with no current, eV": {"r²SCAN": 2.19, "PBEsol": 1.93, "RPBE": 1.92}, "rates": {"about": "The common logarithm of (kT/h) exp(−E/kT), per second, for this jump once the vacancy is there, with the highest energy as E. The prefactor is assumed, so it may be a power of ten or two off. In our tests, larger cells changed such barriers by up to 7%, or by up to about 2.5 powers of ten at 105 °C.", "105 °C": {"r²SCAN": -16.3, "PBEsol": -12.8, "RPBE": -12.7}, "400 °C": {"r²SCAN": -3.2, "PBEsol": -1.3, "RPBE": -1.2}}}, "along the path, in r²SCAN": {"the atom's progress along the jump at each image, Å": [-0.11, 0.07, 0.31, 0.62, 0.97, 1.33, 1.68, 2.04, 2.4, 2.75, 3.06, 3.3, 3.48], "energy at each image, eV": [0.0, 0.1, 0.37, 0.84, 1.47, 1.99, 2.19, 1.99, 1.47, 0.84, 0.37, 0.1, 0.0], "K in each stretch between images, µΩ·cm": [-113, -50, 41, 109, 154, 129, 128, 154, 109, 41, -50, -112], "its nearest atoms in r²SCAN, Å": {"at the start": ["2 Al at 2.63", "2 Zr at 2.88", "2 Zr at 2.90", "1 Zr at 2.92", "1 Zr at 2.99", "1 Zr at 3.05"], "at the top": ["2 Zr at 2.70", "1 Zr at 2.84", "4 Al at 2.99", "2 Zr at 3.23"]}, "the whole defect's resistivity, µΩ·cm per at.%": {"by our script, with Ziman's formula, along the jump": {"at the start": 14.4, "at the middle image": 16.6}, "at the start, as a mean over directions": {"by that formula": 29.9, "by the program's own solver, in r²SCAN": 27.4}}}, "doubts": ["Some of these results are doubtful; see the notes after them."], "series": ["The electrons' wind on the host atoms in conductors for wiring"], "structures, in r²SCAN": {"crystal": {"primitive vectors, Å": [[3.3703, 0.0, 0.0], [0.0, 0.0, 4.2747], [1.6852, -5.4522, 0.0]], "atoms, Å": ["Zr 3.3703 -1.7376 3.206", "Zr 1.6852 -3.7146 1.0687", "Al 3.3703 -4.6778 3.206", "Al 1.6852 -0.7744 1.0687"], "supercell, in primitive vectors": [[3, -2, 0], [3, 2, 0], [-1, -2, 2]]}, "the jump's two sites, Å": [[3.3703, -4.6778, 3.206], [6.7407, -4.6778, 3.206]], "the atom and its nearest at the start, from its first site": ["Al -0.114 -0.009 0", "Al -0.001 -1.553 2.129", "Al -0.001 -1.552 -2.129", "Zr -1.705 0.966 -2.191", "Zr -1.704 0.966 2.192", "Zr 1.717 0.936 -2.046", "Zr 1.716 0.936 2.047", "Zr 0.032 2.908 0", "Zr -1.713 -2.53 -0.001", "Zr 1.689 -2.469 -0.001", "Al -3.354 0.01 0", "Al -3.384 -1.54 2.146", "Al -3.384 -1.54 -2.147", "Al 0.07 0.002 4.249", "Al 0.07 0.003 -4.248", "Al 3.371 -1.526 2.116", "Al 3.371 -1.527 -2.117", "Zr -3.392 2.953 0", "Zr 3.372 3.009 0", "Al -1.675 3.901 2.133", "Al -1.676 3.901 -2.133"], "the atom and its nearest at the top, from its first site": ["Al 1.685 0.081 0.001", "Zr 1.686 1.107 -2.501", "Zr 1.685 1.108 2.501", "Zr 1.685 -2.754 -0.001", "Al 0.12 -1.434 2.046", "Al 3.249 -1.435 2.046", "Al 3.249 -1.436 -2.048", "Al 0.12 -1.436 -2.047", "Zr 0.067 2.877 0", "Zr 3.304 2.878 -0.001", "Zr -1.654 0.949 -2.105", "Zr 5.025 0.949 -2.105", "Zr 5.026 0.95 2.107", "Zr -1.656 0.95 2.108", "Zr 5.047 -2.497 -0.001", "Zr -1.677 -2.498 -0.001", "Al 1.685 3.956 -2.164", "Al 1.685 3.956 2.164"]}, "notes_on_the_results": {"doubts": ["The search found moments, which the wind's runs have, but the path was relaxed without them."]}, "run_times": ["r²SCAN relaxation of the perfect crystal (4 atoms): 30 s on 8 vCPUs (AMD EPYC).", "r²SCAN relaxations and nudged elastic band in the DFT code (95 atoms): 4,765 s on 16 vCPUs (Intel Xeon).", "r²SCAN single points along a jump, with their models in local orbitals, in the DFT code (95 atoms): 3,563 s on 32 vCPUs (AMD EPYC).", "PBEsol stresses of the perfect crystal, for its volume, in the DFT code (4 atoms): 72 s on 8 vCPUs (AMD EPYC).", "PBEsol single points along a jump, with their models in local orbitals, in the DFT code (95 atoms): 5,079 s on 32 vCPUs (Intel Xeon).", "RPBE stresses of the perfect crystal, for its volume, in the DFT code (4 atoms): 73 s on 8 vCPUs (AMD EPYC).", "RPBE single points along a jump, with their models in local orbitals, in the DFT code (95 atoms): 3,345 s on 32 vCPUs (AMD EPYC 9755).", "r²SCAN residual resistivity in the DFT code, in which at least one calculation stopped for want of memory: 876 s on 16 vCPUs (Intel Xeon).", "r²SCAN residual resistivity in the DFT code (95 atoms): 38 s on one H100."]}